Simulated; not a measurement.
{"formula": "K2Co(CO3)2·4H2O", "space_group": "P2_1/c", "property": "orbital make-up of the electronic states", "method": {"name": "r²SCAN+U+rVV10 (U = 2.3 eV on Co), with Löwdin's projections of the states", "program": "our DFT code", "known_error": "In our tests on eleven compounds of Cr to Ni, VASP's U, which acts on other orbitals than our DFT code's, gave the d states 1 to 9 points more of the valence edge, in one made the lowest empty state another band's, and moved the d states' centre up by up to 0.4 eV and the anion's p down by up to 0.6 in the five where those were compared, while another choice of orbitals often changes a share by 10 to 60% of itself."}, "notes": ["Our DFT code projects the states on free atoms' orbitals, made orthogonal by Löwdin's method, and our own script averages over energy, so counts and shares are approximate.", "A shell's centre is the mean energy of the middle 80% of its filled states, over all its element's atoms, and its marks are the means around their 10% and 90% points. Its count includes its share of the bonds, so a formally empty shell has one too.", "What a shell has below the lowest energy that is counted, as in the 2s bands of N, O and F, is left out, so its count can be short.", "Energies are from the valence-band top, and states are counted down to −12 eV, or −17 for K 3p. A shell may have gaps between its marks, so its centre is a mean and needn't be a level. Weight in a distant band can pull a mark far out, and the centre too.", "The U lowers the filled states of the shell that it acts on and raises the empty ones, so these figures depend on its size.", "The shares of the highest filled and the lowest empty state are means over any states that are degenerate with them. Those within 0.3 eV can differ, since a flatter band nearby can outweigh that state.", "The rest of the states lies in shells that aren't named, such as most elements' outer s, or in no orbital, as between the atoms. Most metals' empty p shells aren't projected on, so their neighbours' counts and shares take in part of that weight.", "The remaining notes are on the crystal's structure and ground state.", "In our tests on oxides, the gap in r²SCAN with a U missed measured ones by 0.5 eV on average, and was about as often too wide as too narrow.", "r²SCAN+U+rVV10 can choose the wrong magnetic order, or give one to a crystal that really has none."], "caution": "The crystal's structure or ground state is in some doubt; see the notes after the results.", "structure": {"cell": {"a": 6.674, "b": 6.151, "c": 12.075, "beta": 112.79}, "sites": [["K", "4e", 0.228, 0.1384, 0.3159], ["Co", "2a", 0, 0, 0], ["H", "4e", 0.1968, 0.6582, 0.3625], ["H", "4e", 0.2104, 0.6956, 0.9773], ["H", "4e", 0.3112, 0.1829, 0.574], ["H", "4e", 0.4315, 0.094, 0.1087], ["C", "4e", 0.2593, 0.6436, 0.1759], ["O", "4e", 0.1084, 0.727, 0.4033], ["O", "4e", 0.1235, 0.6975, 0.6508], ["O", "4e", 0.3009, 0.1619, 0.0487], ["O", "4e", 0.3169, 0.5484, 0.2782], ["O", "4e", 0.337, 0.5781, 0.0988]], "relaxed_in": "r²SCAN+U+rVV10 (U = 2.3 eV on Co)", "starting_structure": "a measured one from the Crystallography Open Database"}, "values": {"filled_shells": {"K 3p": {"electrons_per_atom": 6.0, "centre_eV": -11.9, "lower_mark_eV": -12.0, "upper_mark_eV": -11.8}, "Co 3d": {"electrons_per_atom": 7.2, "centre_eV": -2.11, "lower_mark_eV": -5.2, "upper_mark_eV": -0.2}, "H 1s": {"electrons_per_atom": 0.4, "centre_eV": -7.74, "lower_mark_eV": -9.0, "upper_mark_eV": -4.6}, "C 2p": {"electrons_per_atom": 1.4, "centre_eV": -6.08, "lower_mark_eV": -7.4, "upper_mark_eV": -5.2}, "O 2p": {"electrons_per_atom": 4.9, "centre_eV": -3.89, "lower_mark_eV": -8.0, "upper_mark_eV": -1.2}}, "shares_within_0.3_eV_of_the_valence_band_top_percent": {"Co 3d": 58, "O 2p": 40, "the rest": 1}, "shares_within_0.3_eV_of_the_conduction_band_bottom_percent": {"Co 3d": 93, "O 2p": 3, "C 2p": 2, "the rest": 1}, "shares_of_the_highest_filled_state_percent": {"O 2p": 77, "Co 3d": 20, "the rest": 2}, "shares_of_the_lowest_empty_state_percent": {"Co 3d": 93, "O 2p": 3, "C 2p": 2, "the rest": 2}, "other_spins_edge_below_the_valence_band_top_eV": 0.11, "other_spins_edge_above_the_conduction_band_bottom_eV": 1.0, "top_and_bottom_have_opposite_spins": true}, "ground_state": {"method": "r²SCAN+U+rVV10", "program": "our DFT code", "energy_above_hull_meV_per_atom": 0, "magnetic_order": "ferromagnetic", "kind_of_order_is_decided_in_this_method": false}, "notes_on_the_results": {"notes": ["The highest energy at which K 3p holds most of the states is −11.84 eV, and the next band begins 2.60 eV above that.", "The remaining notes are on the crystal's structure and ground state.", "The magnetic order is undecided, since the lowest states are too close to rank with confidence.", "The electrons with a U may settle in several states, and this is the lowest that a search found in this cell."]}, "run_times": {"this_property": ["Our DFT code, r²SCAN+U+rVV10 single point with density of states (46 atoms, 48 k-points, 405-point k-mesh for the density of states, spin-polarised): 2.5 min on 16 vCPUs (AMD EPYC)."]}}